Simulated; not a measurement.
{"formula": "BaZnOTe", "space_group": "P6_3mc", "property": "large polarons", "method": {"name": "r²SCAN+rVV10, by Fröhlich's model and Feynman's solution of it, from the band masses, the Born charges and the vibrations at Γ, with the response to a field in r²SCAN", "program": "dft", "known_error": "In our tests on six simple semiconductors and halides, the electrons' coupling lay within 20% of the value that follows from measurements in five (listed by Devreese, arXiv:cond-mat/0004497) and was half of it in CuCl (whose measured phonon we took from memory), and holes, edges of d or f bands and compounds of Pb, Bi or Po weren't tested."}, "notes": ["Spin–orbit coupling is left out. Where an edge is made of the levels of Te, other than s levels, it can change that carrier's mass severalfold, and the other values change with the mass.", "Masses are in electron masses, at the polar phonons' energy from each band edge, and α is the Fröhlich coupling. The model leaves out short-range forces, which can trap a carrier whatever its α.", "The remaining notes are on the crystal's structure and ground state.", "The gap of an oxide of Zn, Cd, In or tetravalent Sn in r²SCAN+rVV10 is often half the real one.", "With spin–orbit coupling a gap in r²SCAN+rVV10 is usually too narrow, so it needn't be nearer the real one than the gap without."], "structure": {"cell": {"a": 4.306, "c": 12.624}, "sites": [["Ba", "2b", "1/3", "2/3", 0], ["Zn", "2b", "1/3", "2/3", 0.3008], ["O", "2b", "1/3", "2/3", 0.4503], ["Te", "2a", 0, 0, 0.2207]], "relaxed_in": "r²SCAN+rVV10", "starting_structure": "a calculated one from the Open Quantum Materials Database"}, "values": {"electron_frohlich_coupling": 0.962, "electron_polaron_binding_meV": 29, "electron_polaron_mass_m_e": 0.23, "hole_frohlich_coupling": 1.58, "hole_polaron_binding_meV": 48, "hole_polaron_mass_m_e": 0.9, "mean_longitudinal_polar_phonon_meV": 30}, "ground_state": {"method": "r²SCAN+rVV10", "program": "dft", "energy_above_hull_meV_per_atom": 48, "magnetic_order": "none"}, "notes_on_the_results": {"notes": ["ε∞ is 5.72 and ε₀ is 11.8, and 1/ε∞ − 1/ε₀, as a mean over directions, is 0.0910. The longitudinal polar modes that screen most lie between 13 and 68 meV. One mean stands for them only roughly.", "Electrons, at Γ: the conductivity mass is 0.19, and α uses ⟨√m⟩² = 0.21. Summed over the polar modes, α is 0.96, and with a mean phonon of 30 meV the length √(ħ/2mω) is 24.5 Å. The polaron is bound by 29.1 meV, and its mass is 0.23. With the band's anisotropy, the coupling is taken to add to the polaron's mass as α = 1.08 would in a round band. By direction and band, the masses run from about 0.13 to 0.80 or more, so one mass stands for them only roughly. Another valley at M, 0.14 eV further from the gap, is left out.", "Holes, at Γ: the conductivity mass is 0.65, and α uses ⟨√m⟩² = 0.58, over 2 bands. Summed over the polar modes, α is 1.58, and with a mean phonon of 30 meV the length √(ħ/2mω) is 14.8 Å. The polaron is bound by 48.3 meV, and its mass is 0.90. With the band's anisotropy, the coupling is taken to add to the polaron's mass as α = 1.77 would in a round band. The bands' mixing, which is left out, would make the polaron heavier. By direction and band, the masses run from about 0.13 to 2.0 or more, so one mass stands for them only roughly.", "The remaining notes are on the crystal's structure and ground state.", "The crystal's relaxation began in space group Cmc2_1 with 8 atoms in the primitive cell, and ended within 0.03 Å of the higher symmetry of space group P6_3mc.", "Another structure of this formula, one from Alexandria in space group P6_3mc too but with its atoms arranged differently, lies 14 meV per atom below the crystal."]}, "run_times": {"this_property": ["r²SCAN+rVV10 finite-difference Γ-point phonons with their ground state (8 atoms, 96 k-points): 52 s on 16 vCPUs (Intel Xeon).", "r²SCAN DFPT permittivity and Born charges with their ground state (8 atoms, 96 k-points, 400-point k-mesh for the density and further k-points of its own for the field's response): 63 s on 16 vCPUs (Intel Xeon).", "r²SCAN+rVV10 single point with band energies, 4 runs (8 atoms, 42 k-points): from 9 s (bands at 19 k-points) to 15 s (bands at 56 k-points) on 4 vCPUs, summing to 46 s.", "Together these used 34 vCPU-minutes."]}}